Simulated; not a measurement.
{"formula": "Sn2Ta2O7", "space_group": "Fd-3m", "property": "each d shell's own U and V, and the gap and moments with them", "method": {"name": "linear response for U and V, starting from the crystal as relaxed in r²SCAN", "program": "dft", "settings": {"element": "Ta"}, "run_in": "PBEsol+U+V", "as_run": ["The DFT code calculated U and V by linear response in PBEsol, without spin and with no atom moved, and repeated that until they were self-consistent."], "by_quantity": ["band gap: PBEsol with its own U and V"], "in_general": "U, the repulsion within a d shell, and V, that with the ligands' p shells, come from their occupations' response to shifted levels, self-consistently in PBEsol, on the ground state's structure and magnetic order. A U belongs to its functional and orbitals, here the 2+ ions'. Gaps missed measured ones by 0.7 eV on average. A 3d oxide's valence top can be falsely O p, as in LiCoO₂. The DFT code calculates the states, their responses and each U and V. Our own scripts take means, gaps and orbitals' shares from its outputs, and the middle of any V that it gives only as a range.", "caveats": ["U and V are calculated, but the orbitals on which they act were chosen here partly for giving gaps nearer to some measured ones, perhaps including this crystal's."]}, "notes": ["The DFT code calculated U and V by linear response in PBEsol, without spin and with no atom moved, and repeated that until they were self-consistent."], "structure": {"origin_choice": 2, "cell": {"a": 10.629}, "sites": [["Sn", "16c", 0, 0, 0], ["Ta", "16d", 0.5, 0.5, 0.5], ["O", "8a", 0.125, 0.125, 0.125], ["O", "48f", 0.4377, 0.125, 0.125]], "relaxed_in": "r²SCAN", "starting_structure": "a calculated one from the Materials Project"}, "values": {"mean_U_by_linear_response_in_eV": 3.93, "mean_V_to_the_ligands_by_linear_response_in_eV": 1.1, "band_gap_by_PBEsol+U+V_in_eV": 2.15, "largest_moment_of_an_atom_by_PBEsol+U+V_in_μB": 0, "d_share_of_the_valence-band_top_by_PBEsol+U+V_in_%": 4}, "notes_on_the_results": {"notes": ["U: Ta 3.93 eV. V: Ta–O 1.10 eV at 1.99 Å.", "Raising the d levels of one Ta atom drives electrons out of its shell at 0.356 per eV with the potential held, and at 0.165 once the other electrons have responded. U is roughly the difference of those two rates' reciprocals.", "Occupations of the natural d orbitals, out of 1: Ta, 2.61 electrons, 0.32 × 2, 0.23 × 2, 0.21 of each spin.", "Band gap: U and V give 2.15 eV, the same U alone gives 1.85 eV, and plain PBEsol gives 1.47 eV.", "Within 0.3 eV of the k-mesh's band edges, the valence band is 56% O p, 4% Ta d and 40% other orbitals, and the conduction band 48% Ta d, 5% O p and 47% other orbitals. Here d is counted on the 2+ ions' orbitals, and the other orbitals are all the rest, such as s bands and the other cations' empty shells."]}, "run_times": {"this_calculation": ["PBEsol+U+V self-consistent Hubbard parameters by DFPT with ground states and bands (22 atoms, 2×2×2 k-mesh, 4-point q-mesh): 2.6 min on 16 vCPUs (Intel Xeon)."]}}